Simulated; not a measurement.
{"formula": "ZnAlAsS", "space_group": "R3m", "property": "point defect", "of": {"defect": "C on As's site"}, "method": {"name": "r²SCAN supercell at one k-point, searched from several starting structures in PBEsol, corrected for its size, and set against HSE06's band edges", "program": "VASP 6.6.1, with our DFT code for the band edges and the permittivity, and pydefect 0.10.1 for the correction", "known_error": "Twenty-four acceptors' levels were 0.26 eV from measured ones on average, and mostly too deep; formation energies were 0.5 eV off for Schottky and Frenkel pairs, nearly all in halides, and a like calculation of neutral oxygen vacancies was 0.8 eV off."}, "notes": ["Charges from +1 to −1 were calculated, in a supercell of 48 atoms whose images lie 10.4 Å apart. There, at one mean-value k-point, away from Γ, VASP relaxed ten defect structures with PBEsol, and then, with r²SCAN, the best at each charge that the defect held. A relaxation stops, often at its first step in the second functional, once it is predicted to gain under 4 meV more in the first or 8 meV in the second, and that gain is counted. One that runs out of steps may have up to 50 meV left. The size correction (after Kumagai and Oba) uses a static permittivity of 9.5 to 9.9 by axis.", "Only the nearest neighbours are listed, so longer bonds may be left out.", "The remaining notes are on the crystal's structure and ground state.", "The gap in r²SCAN is typically 20 to 30% too narrow, by our tests."], "caution": "Some of these results are doubtful; see the notes after them.", "structure": {"cell": {"a": 3.932, "c": 19.068}, "sites": [["Zn", "3a", 0, 0, 0], ["Al", "3a", 0, 0, 0.4972], ["As", "3a", 0, 0, 0.8733], ["S", "3a", 0, 0, 0.3762]], "relaxed_in": "r²SCAN", "starting_structure": "a calculated one from the Alexandria database"}, "values": {"host_band_gap_eV": 2.27, "stable_charges": [0, -1], "transition_levels": [{"charges": "0/-1", "above_valence_band_eV": 0.08, "below_conduction_band_eV": 2.19, "kind": "shallow acceptor"}], "formation_energy_with_fermi_level_at_valence_band_top_eV": {"0": 2.14, "-1": 2.22}, "formation_energy_with_fermi_level_in_mid_gap_eV": 1.09, "growth_for_these_energies": {"favours_the_defect": "most", "chemical_potentials_from_elements_at_0_K_eV": {"C": 0.0, "As": -0.8}, "in_equilibrium_with": ["elemental C", "elemental Zn", "solid AlAs from the Materials Project", "solid ZnS from the Materials Project", "solid Al₂CS from OQMD"]}}, "ground_state": {"method": "r²SCAN", "program": "our DFT code", "energy_above_hull_meV_per_atom": 3, "magnetic_order": "none"}, "notes_on_the_results": {"notes": ["Aligned by the mean electrostatic potential, HSE06's valence-band top lies 0.27 eV below r²SCAN's, and its conduction-band bottom 0.19 eV above r²SCAN's, whose gap is 1.81 eV with the supercell's settings. Unless it is said below, a deep level stays put while those edges move, so its depth changes by that edge's shift.", "The level (0/−1) is shallow: no deeper state of its hole was found by a search that began in PBEsol, and a hydrogen-like model with a calculated band mass of 0.54 free-electron masses binds it by roughly 0.077 eV.", "At a charge of −1, it has 3 Al at 1.98 Å and 1 Zn at 2.03 Å, where As had 3 Al at 2.41 Å and 1 Zn at 2.42 Å.", "These energies put the crystal 3 meV per atom above its competing phases of other formulas, which is within the functional's error, so it is taken as level with them, which narrows the chemical potentials' range or fixes them.", "With the Fermi level at the valence-band top, the formation energy is 3.73 eV at a charge of +1. By these runs that charge is never stable, and in a larger cell the defect may not keep it.", "With the Fermi level less than 0.05 eV below the conduction-band bottom its energy is below zero, so it would form until it had pushed the Fermi level back."]}, "run_times": {"this_property": ["Our DFT code, r²SCAN single point (4 atoms, 108 k-points): 5 s on 4 vCPUs (AMD EPYC).", "Our DFT code, HSE06 single point (4 atoms, 108 k-points): 8 s on 16 vCPUs (AMD EPYC).", "Our DFT code, r²SCAN single point with band energies (4 atoms, 256 k-points, bands at 4 k-points): 6 s on 4 vCPUs (AMD EPYC).", "Our DFT code, r²SCAN DFPT Γ-point phonons, permittivity and Born charges with their ground state (4 atoms, 196 k-points, further k-points of its own for the field's response): 27 s on 4 vCPUs (AMD EPYC).", "pydefect, finite-size charge corrections, 9 runs: 2 to 4 s each on 4 vCPUs, summing to 21 s.", "Its runs, timed or not, include those on the perfect crystal, and any on an element, but not those behind its hull of competing phases."]}}